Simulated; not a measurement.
{"formula": "TiTaP2", "space_group": "P-3m1", "property": "Bader charges", "method": {"name": "r²SCAN, with Bader's analysis of the density", "program": "our DFT code", "known_error": "In our tests on over 100 crystals, our DFT code's and VASP's mean charges of an element differed by 0.01 e in the median, and by about 0.3 e at most, in perchlorates, where our DFT code's match a calculation with all the electrons."}, "notes": ["A Bader charge is not an oxidation state: in a salt it's usually smaller, and in an alloy it also counts how the atoms share the space.", "Our own script averages the atoms' charges, and gives any maximum of the density on a bond between two like atoms of a non-metal or metalloid to those atoms.", "Electrons between the atoms, as in an electride, count as an atom's unless the density has a maximum there.", "The values leave out spin–orbit coupling."], "structure": {"cell": {"a": 3.383, "c": 6.354}, "sites": [["Ti", "1a", 0, 0, 0], ["Ta", "1b", 0, 0, 0.5], ["P", "2d", "1/3", "2/3", 0.2461]], "relaxed_in": "r²SCAN", "starting_structure": "a calculated one from the Alexandria database"}, "values": {"mean_charges_e": {"Ti": 1.48, "Ta": 1.48, "P": -1.48}, "mean_basin_volumes_Å3": {"Ti": 9.7, "Ta": 13.4, "P": 19.9}}, "ground_state": {"method": "r²SCAN", "program": "our DFT code", "energy_above_hull_meV_per_atom": 106, "magnetic_order": "none"}, "run_times": {"this_property": ["Our DFT code, r²SCAN single point with Bader charges (4 atoms, 4,400 k-points): 30 s on 4 vCPUs (Intel Xeon)."]}}